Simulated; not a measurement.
{"formula": "Ba3Mn2S7", "space_group": "I4/mmm", "property": "magnetic ground state among collinear orders", "method": {"name": "r²SCAN", "program": "dft", "known_error": "On metals of V to Ni other than oxides and halides in our tests, it told rightly whether a magnet has a net moment or is an antiferromagnet in 82 of 96, made strong magnets' net moments 14% too large on average, and gave moments to 13 of 22 that have no magnetic order. Its competing phases and elements may have used any of our builds. Put on one zero, their energies agreed within 0.13 meV per atom in nine of ten, but about one magnetic run in fifty ended in another state."}, "notes": ["The moments are spins alone, and a site's is that within a sphere whose radius is about 0.4 of its atom's shortest bond.", "A label such as S1 counts that element's sites, in the structure's order.", "The polarisation is averaged over about 0.1 eV.", "Moments that are too large can reverse the polarisation's sign, as they do in iron.", "In our tests r²SCAN made most magnetic metals' net moments too large, a few by over half. A weak moment can be several times too large, and even a large one may not be real.", "Without a U, r²SCAN can turn an insulating sulfide or selenide with moments into a metal, as r²SCAN did GaV₄S₈ in our tests, though most such metals had no gap in HSE06 either."], "caution": "Some of these results are doubtful; see the notes after them.", "structure": {"cell": {"a": 4.768, "c": 24.994}, "sites": [["Ba", "2a", 0, 0, 0], ["Ba", "4e", 0, 0, 0.1793], ["Mn", "4e", 0, 0, 0.3991], ["S", "2b", 0, 0, 0.5], ["S", "4e", 0, 0, 0.3059], ["S", "8g", 0, 0.5, 0.0916]], "relaxed_in": "r²SCAN", "starting_structure": "a calculated one from the Alexandria database"}, "values": {"magnetic_order": "ferromagnetic", "kind_of_order_is_decided_in_this_method": false, "net_moment_μB_per_formula_unit": 6.18, "magnetisation_T": 0.25, "site_moments_μB": {"Mn": 3.46, "S1": -0.37, "S2": -0.06, "S3": -0.14}, "spin_polarisation_at_fermi_level_percent": 48, "list_of_orders": [{"order": "parallel spins", "energy_meV_per_magnetic_atom": 0}, {"order": "spins opposed in none of the Mn–Mn pairs at 4.77 Å, none at 5.04 Å and all at 8.18 Å", "energy_meV_per_magnetic_atom": 3.5}, {"order": "spins opposed in none of the Mn–Mn pairs at 4.77 Å, all at 5.04 Å and none at 8.18 Å", "energy_meV_per_magnetic_atom": 30}, {"order": "spins opposed in none of the Mn–Mn pairs at 4.77 Å, all at 5.04 Å and all at 8.18 Å", "energy_meV_per_magnetic_atom": 34}, {"order": "spins opposed in all of the Mn–Mn pairs at 4.77 Å, all at 5.04 Å and half at 8.18 Å", "energy_meV_per_magnetic_atom": 254}]}, "ground_state": {"method": "r²SCAN", "program": "dft", "energy_above_hull_meV_per_atom": 80}, "notes_on_the_results": {"notes": ["By their coarse meshes of k-points, the list's energies can be several meV off.", "The magnetic order is undecided, since the lowest states are too close to rank with confidence. One of them has opposed spins and no net moment, and the values are for another. The pairs that S bridges at over 140° are Mn–S–Mn at 4.77 Å (169°) and 5.04 Å (180°).", "This is the lowest state found from 11 collinear starts. The list's distances and energies, per Mn, are from rougher runs with fewer k-points, on the structure relaxed from parallel spins. With the full k-points, and relaxed only where that promised a gain, the best other state lies 3.7 meV per Mn higher. The list leaves out further states, from +96 up.", "It isn't a half-metal: the minority spin has a gap of 0.93 eV, but the Fermi level lies 0.18 eV below it."]}}